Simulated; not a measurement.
{"formula": "RbBF4", "space_group": "Pnma", "property": "infrared spectrum", "method": {"name": "r²SCAN, from the harmonic vibrations at Γ and the Born charges", "program": "our DFT code", "known_error": "In our tests of r²SCAN on 200 measured infrared and Raman lines of 41 crystals, half of the frequencies were within 1.6% and nine in ten within 7%, soft ones worst, but no intensity was compared with a measurement."}, "notes": ["By symmetry, the optical modes are 11Ag + 7B1g + 11B2g + 7B3g, seen in Raman spectra alone; 10B1u + 6B2u + 10B3u, seen in infrared spectra alone; and 7Au, seen in neither.", "Only a few kinds of bond are examined in naming a mode's motion, so it may also stretch others.", "The lines are at their harmonic, transverse frequencies. Stability away from Γ wasn't calculated. Intensities are areas, averaged over directions and for a mole of the formula as it's written. A relative one has the largest as 100, and is null where symmetry forbids the line. Brackets give the direction of the field that is absorbed. Only the main shares of the kinetic energy are given.", "The remaining notes are on the crystal's structure and ground state.", "The gap of a halide in r²SCAN is typically 25 to 35% too narrow, by our tests."], "caution": "Some of these results are doubtful; see the notes after them.", "structure": {"cell": {"a": 9.089, "b": 5.514, "c": 7.246}, "sites": [["Rb", "4c", 0.1858, 0.25, 0.1601], ["B", "4c", 0.0617, 0.25, 0.6934], ["F", "4c", 0.173, 0.25, 0.5599], ["F", "4c", 0.4228, 0.25, 0.8882], ["F", "8d", 0.0772, 0.0428, 0.8057]], "relaxed_in": "r²SCAN", "starting_structure": "a calculated one from the Materials Project"}, "values": {"infrared_active_lines": 26, "strongest_line_cm-1": 1017, "its_intensity_km_per_mol": 619, "total_intensity_km_per_mol": 1979, "highest_polar_longitudinal_frequency_cm-1": 1170, "lines": [{"frequency_cm-1": 32, "symmetry": "Ag", "relative_intensity": null, "raman_active": true, "kinetic_energy": "F 83%"}, {"frequency_cm-1": 34, "symmetry": "Au", "relative_intensity": null, "raman_active": false, "kinetic_energy": "F 67%, Rb 29%"}, {"frequency_cm-1": 43, "symmetry": "B3g", "relative_intensity": null, "raman_active": true, "kinetic_energy": "Rb 59%, F 40%"}, {"frequency_cm-1": 51, "symmetry": "B3u (∥ a)", "relative_intensity": 0, "raman_active": false, "kinetic_energy": "F 88%", "motion": "turns BF₄ groups"}, {"frequency_cm-1": 53, "symmetry": "Ag", "relative_intensity": null, "raman_active": true, "kinetic_energy": "Rb 70%, F 28%"}, {"frequency_cm-1": 53, "symmetry": "B1g", "relative_intensity": null, "raman_active": true, "kinetic_energy": "Rb 69%, F 27%"}, {"frequency_cm-1": 54, "symmetry": "B2u (∥ b)", "relative_intensity": 2, "raman_active": false, "kinetic_energy": "F 77%, Rb 21%", "motion": "turns BF₄ groups"}, {"frequency_cm-1": 60, "symmetry": "B2g", "relative_intensity": null, "raman_active": true, "kinetic_energy": "Rb 55%, F 39%"}, {"frequency_cm-1": 66, "symmetry": "Au", "relative_intensity": null, "raman_active": false, "kinetic_energy": "Rb 52%, F 45%"}, {"frequency_cm-1": 66, "symmetry": "B1u (∥ c)", "relative_intensity": 0, "raman_active": false, "kinetic_energy": "F 84%", "motion": "turns BF₄ groups"}, {"frequency_cm-1": 67, "symmetry": "B2g", "relative_intensity": null, "raman_active": true, "kinetic_energy": "F 94%", "motion": "turns BF₄ groups"}, {"frequency_cm-1": 69, "symmetry": "Ag", "relative_intensity": null, "raman_active": true, "kinetic_energy": "Rb 64%, F 35%"}, {"frequency_cm-1": 69, "symmetry": "B3u (∥ a)", "relative_intensity": 0, "raman_active": false, "kinetic_energy": "Rb 49%, F 44%"}, {"frequency_cm-1": 78, "symmetry": "B1g", "relative_intensity": null, "raman_active": true, "kinetic_energy": "F 96%", "motion": "turns BF₄ groups"}, {"frequency_cm-1": 83, "symmetry": "B3g", "relative_intensity": null, "raman_active": true, "kinetic_energy": "F 68%, Rb 29%"}, {"frequency_cm-1": 94, "symmetry": "B1u (∥ c)", "relative_intensity": 0, "raman_active": false, "kinetic_energy": "Rb 89%"}, {"frequency_cm-1": 97, "symmetry": "B3g", "relative_intensity": null, "raman_active": true, "kinetic_energy": "F 92%", "motion": "shifts BF₄ groups"}, {"frequency_cm-1": 99, "symmetry": "Au", "relative_intensity": null, "raman_active": false, "kinetic_energy": "F 96%", "motion": "turns BF₄ groups"}, {"frequency_cm-1": 101, "symmetry": "B1g", "relative_intensity": null, "raman_active": true, "kinetic_energy": "F 88%", "motion": "turns BF₄ groups"}, {"frequency_cm-1": 102, "symmetry": "Ag", "relative_intensity": null, "raman_active": true, "kinetic_energy": "F 68%, Rb 22%", "motion": "shifts BF₄ groups"}, {"frequency_cm-1": 104, "symmetry": "B3u (∥ a)", "relative_intensity": 0, "raman_active": false, "kinetic_energy": "Rb 53%, F 43%"}, {"frequency_cm-1": 105, "symmetry": "B3g", "relative_intensity": null, "raman_active": true, "kinetic_energy": "F 88%", "motion": "turns BF₄ groups"}, {"frequency_cm-1": 107, "symmetry": "B1u (∥ c)", "relative_intensity": 4, "raman_active": false, "kinetic_energy": "F 52%, Rb 40%", "motion": "shifts BF₄ groups"}, {"frequency_cm-1": 108, "symmetry": "B2u (∥ b)", "relative_intensity": 0, "raman_active": false, "kinetic_energy": "F 92%", "motion": "turns BF₄ groups"}, {"frequency_cm-1": 109, "symmetry": "B2g", "relative_intensity": null, "raman_active": true, "kinetic_energy": "Rb 74%, F 24%"}, {"frequency_cm-1": 109, "symmetry": "B1g", "relative_intensity": null, "raman_active": true, "kinetic_energy": "F 76%, Rb 22%", "motion": "turns BF₄ groups"}, {"frequency_cm-1": 112, "symmetry": "Au", "relative_intensity": null, "raman_active": false, "kinetic_energy": "F 81%, Rb 19%", "motion": "turns BF₄ groups"}, {"frequency_cm-1": 113, "symmetry": "B2g", "relative_intensity": null, "raman_active": true, "kinetic_energy": "Rb 50%, F 46%"}, {"frequency_cm-1": 116, "symmetry": "B2u (∥ b)", "relative_intensity": 3, "raman_active": false, "kinetic_energy": "F 76%, Rb 22%", "motion": "turns BF₄ groups"}, {"frequency_cm-1": 120, "symmetry": "B2g", "relative_intensity": null, "raman_active": true, "kinetic_energy": "F 73%, Rb 21%"}, {"frequency_cm-1": 128, "symmetry": "B1u (∥ c)", "relative_intensity": 1, "raman_active": false, "kinetic_energy": "F 84%"}, {"frequency_cm-1": 131, "symmetry": "B3u (∥ a)", "relative_intensity": 5, "raman_active": false, "kinetic_energy": "F 57%, Rb 38%"}, {"frequency_cm-1": 132, "symmetry": "Ag", "relative_intensity": null, "raman_active": true, "kinetic_energy": "F 62%, Rb 32%"}, {"frequency_cm-1": 352, "symmetry": "B2g", "relative_intensity": null, "raman_active": true, "kinetic_energy": "F 100%", "motion": "bends BF₄ groups"}, {"frequency_cm-1": 353, "symmetry": "Ag", "relative_intensity": null, "raman_active": true, "kinetic_energy": "F 100%", "motion": "bends BF₄ groups"}, {"frequency_cm-1": 353, "symmetry": "B1u (∥ c)", "relative_intensity": 0, "raman_active": false, "kinetic_energy": "F 100%", "motion": "bends BF₄ groups"}, {"frequency_cm-1": 356, "symmetry": "B1g", "relative_intensity": null, "raman_active": true, "kinetic_energy": "F 100%", "motion": "bends BF₄ groups"}, {"frequency_cm-1": 357, "symmetry": "B3g", "relative_intensity": null, "raman_active": true, "kinetic_energy": "F 100%", "motion": "bends BF₄ groups"}, {"frequency_cm-1": 360, "symmetry": "B2u (∥ b)", "relative_intensity": 0, "raman_active": false, "kinetic_energy": "F 100%", "motion": "bends BF₄ groups"}, {"frequency_cm-1": 360, "symmetry": "B3u (∥ a)", "relative_intensity": 0, "raman_active": false, "kinetic_energy": "F 100%", "motion": "bends BF₄ groups"}, {"frequency_cm-1": 361, "symmetry": "Au", "relative_intensity": null, "raman_active": false, "kinetic_energy": "F 100%", "motion": "bends BF₄ groups"}, {"frequency_cm-1": 514, "symmetry": "Au", "relative_intensity": null, "raman_active": false, "kinetic_energy": "F 93%", "motion": "bends BF₄ groups"}, {"frequency_cm-1": 514, "symmetry": "B2u (∥ b)", "relative_intensity": 1, "raman_active": false, "kinetic_energy": "F 93%", "motion": "bends BF₄ groups"}, {"frequency_cm-1": 515, "symmetry": "B1u (∥ c)", "relative_intensity": 1, "raman_active": false, "kinetic_energy": "F 92%", "motion": "bends BF₄ groups"}, {"frequency_cm-1": 518, "symmetry": "B3u (∥ a)", "relative_intensity": 0, "raman_active": false, "kinetic_energy": "F 92%", "motion": "bends BF₄ groups"}, {"frequency_cm-1": 519, "symmetry": "B2g", "relative_intensity": null, "raman_active": true, "kinetic_energy": "F 93%", "motion": "bends BF₄ groups"}, {"frequency_cm-1": 519, "symmetry": "Ag", "relative_intensity": null, "raman_active": true, "kinetic_energy": "F 93%", "motion": "bends BF₄ groups"}, {"frequency_cm-1": 520, "symmetry": "B3g", "relative_intensity": null, "raman_active": true, "kinetic_energy": "F 93%", "motion": "bends BF₄ groups"}, {"frequency_cm-1": 521, "symmetry": "B1g", "relative_intensity": null, "raman_active": true, "kinetic_energy": "F 93%", "motion": "bends BF₄ groups"}, {"frequency_cm-1": 526, "symmetry": "B3u (∥ a)", "relative_intensity": 2, "raman_active": false, "kinetic_energy": "F 92%", "motion": "bends BF₄ groups"}, {"frequency_cm-1": 526, "symmetry": "Ag", "relative_intensity": null, "raman_active": true, "kinetic_energy": "F 92%", "motion": "bends BF₄ groups"}, {"frequency_cm-1": 527, "symmetry": "B1u (∥ c)", "relative_intensity": 0, "raman_active": false, "kinetic_energy": "F 93%", "motion": "bends BF₄ groups"}, {"frequency_cm-1": 529, "symmetry": "B2g", "relative_intensity": null, "raman_active": true, "kinetic_energy": "F 93%", "motion": "bends BF₄ groups"}, {"frequency_cm-1": 767, "symmetry": "B3u (∥ a)", "relative_intensity": 0, "raman_active": false, "kinetic_energy": "F 100%", "motion": "stretches B–F symmetrically"}, {"frequency_cm-1": 767, "symmetry": "B1u (∥ c)", "relative_intensity": 0, "raman_active": false, "kinetic_energy": "F 100%", "motion": "stretches B–F symmetrically"}, {"frequency_cm-1": 768, "symmetry": "B2g", "relative_intensity": null, "raman_active": true, "kinetic_energy": "F 100%", "motion": "stretches B–F symmetrically"}, {"frequency_cm-1": 768, "symmetry": "Ag", "relative_intensity": null, "raman_active": true, "kinetic_energy": "F 100%", "motion": "stretches B–F symmetrically"}, {"frequency_cm-1": 1017, "symmetry": "Au", "relative_intensity": null, "raman_active": false, "kinetic_energy": "B 81%, F 19%", "motion": "stretches B–F antisymmetrically"}, {"frequency_cm-1": 1017, "symmetry": "B2u (∥ b)", "relative_intensity": 100, "raman_active": false, "kinetic_energy": "B 81%, F 19%", "motion": "stretches B–F antisymmetrically"}, {"frequency_cm-1": 1035, "symmetry": "B3g", "relative_intensity": null, "raman_active": true, "kinetic_energy": "B 81%, F 19%", "motion": "stretches B–F antisymmetrically"}, {"frequency_cm-1": 1036, "symmetry": "B1g", "relative_intensity": null, "raman_active": true, "kinetic_energy": "B 81%, F 19%", "motion": "stretches B–F antisymmetrically"}, {"frequency_cm-1": 1044, "symmetry": "B1u (∥ c)", "relative_intensity": 97, "raman_active": false, "kinetic_energy": "B 80%, F 20%", "motion": "stretches B–F antisymmetrically"}, {"frequency_cm-1": 1050, "symmetry": "B3u (∥ a)", "relative_intensity": 5, "raman_active": false, "kinetic_energy": "B 79%, F 21%", "motion": "stretches B–F antisymmetrically"}, {"frequency_cm-1": 1053, "symmetry": "Ag", "relative_intensity": null, "raman_active": true, "kinetic_energy": "B 80%, F 20%", "motion": "stretches B–F antisymmetrically"}, {"frequency_cm-1": 1076, "symmetry": "Ag", "relative_intensity": null, "raman_active": true, "kinetic_energy": "B 80%, F 20%", "motion": "stretches B–F antisymmetrically"}, {"frequency_cm-1": 1087, "symmetry": "B3u (∥ a)", "relative_intensity": 94, "raman_active": false, "kinetic_energy": "B 80%, F 20%", "motion": "stretches B–F antisymmetrically"}, {"frequency_cm-1": 1089, "symmetry": "B2g", "relative_intensity": null, "raman_active": true, "kinetic_energy": "B 80%, F 20%", "motion": "stretches B–F antisymmetrically"}, {"frequency_cm-1": 1106, "symmetry": "B2g", "relative_intensity": null, "raman_active": true, "kinetic_energy": "B 80%, F 20%", "motion": "stretches B–F antisymmetrically"}, {"frequency_cm-1": 1160, "symmetry": "B1u (∥ c)", "relative_intensity": 0, "raman_active": false, "kinetic_energy": "B 80%, F 20%", "motion": "stretches B–F antisymmetrically"}]}, "ground_state": {"method": "r²SCAN", "program": "our DFT code", "energy_above_hull_meV_per_atom": 0, "magnetic_order": "none"}, "notes_on_the_results": {"notes": ["The second strongest line, at 1044 cm⁻¹, is 97% as strong as the strongest, so a small error could make them change places.", "The Born charges, as means over directions and each element's atoms, are 1.23 for Rb, 2.27 for B and −0.87 for F. A line's dipole needn't follow from the mean Born charges, since their principal values run from −1.36 to −0.59 for F.", "The remaining notes are on the crystal's structure and ground state.", "Only estimates put some other structures of this formula higher, so one may still be lower. They rest partly on a stored DFT result in ABINIT's r²SCAN, shifted by a fit to the scale of our DFT code's r²SCAN, and partly on a structure that a learned potential relaxed, and DFT didn't."]}, "run_times": {"this_property": ["Our DFT code, r²SCAN DFPT Γ-point phonons, permittivity and Born charges with their ground state (24 atoms, 36 k-points, further k-points of its own for the field's response): 49 s on 16 vCPUs (AMD EPYC)."]}}